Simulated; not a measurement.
{"formula": "SrAg2CuF6", "space_group": "P2_1/c", "property": "magnetic ground state among collinear orders", "method": {"name": "r²SCAN+U (U = 3 eV on Cu)", "program": "dft", "known_error": "It can choose the wrong order, or give one to a crystal that really has none, and on three antiferromagnets of divalent Cu in our tests, r²SCAN with a U made the strongest coupling 1.3 to 1.9 times the measured one. Its competing phases and elements may have used any of our builds. Put on one zero, their energies agreed within 0.13 meV per atom in nine of ten, but about one magnetic run in fifty ended in another state."}, "notes": ["The moments are spins alone, and a site's is that within a sphere whose radius is about 0.4 of its atom's shortest bond.", "A label such as F2 counts that element's sites, in the structure's order.", "In our tests on five chlorides and bromides, the gap in r²SCAN with a U was up to 1.5 eV too narrow. We have tested no fluoride, whose gap may be several eV too narrow.", "Where Cu is beyond divalent, the gap and the moments can be false: r²SCAN with a U gave both to LaCuO₃, whose films are paramagnetic metals (Wang et al., arXiv:2504.07369, 2025)."], "caution": "Some of these results are doubtful; see the notes after them.", "values": {"magnetic_order": "ferromagnetic", "kind_of_order_is_decided_in_this_method": false, "net_moment_μB_per_formula_unit": 1.0, "magnetisation_T": 0.079, "site_moments_μB": {"Cu": 0.81, "F2": 0.04, "F3": 0.04}, "list_of_orders": [{"order": "spins opposed in all of the Cu–Cu pairs at 5.78 Å, none at 5.82 Å and none at 5.85 Å", "energy_meV_per_magnetic_atom": -0.1}, {"order": "spins opposed in all of the Cu–Cu pairs at 5.78 Å, half at 5.82 Å and none at 5.85 Å", "energy_meV_per_magnetic_atom": -0.1}, {"order": "spins opposed in none of the Cu–Cu pairs at 5.78 Å, half at 5.82 Å and all at 5.85 Å", "energy_meV_per_magnetic_atom": -0.1}, {"order": "spins opposed in all of the Cu–Cu pairs at 5.78 Å, all at 5.82 Å and none at 5.85 Å", "energy_meV_per_magnetic_atom": -0.1}, {"order": "parallel spins", "energy_meV_per_magnetic_atom": 0}]}, "structure": {"cell": {"a": 5.782, "b": 5.846, "c": 10.073, "beta": 120.51}, "sites": [["Ag", "4e", 0.2794, 0.0519, 0.7582], ["Sr", "2a", 0, 0, 0], ["Cu", "2d", 0.5, 0, 0.5], ["F", "4e", 0.1295, 0.0675, 0.2638], ["F", "4e", 0.3059, 0.6844, 0.0685], ["F", "4e", 0.3982, 0.2292, 0.0706]], "relaxed_in": "r²SCAN+U (U = 3 eV on Cu)", "starting_structure": "a calculated one from the Alexandria database"}, "ground_state": {"method": "r²SCAN+U", "program": "dft", "energy_above_hull_meV_per_atom": 70}, "notes_on_the_results": {"notes": ["By their coarse meshes of k-points, the list's energies can be several meV off.", "The lowest orders that were compared lie within 1 meV per magnetic atom of each other, so in this method the crystal would order only below about 10 K, if at all, unless other pairs of spins couple more strongly.", "The magnetic order is undecided, since the lowest states are too close to rank with confidence. One of them has opposed spins and no net moment, and the values are for another.", "This is the lowest state found from nine collinear starts. The list's distances and energies, per Cu, are from rougher runs with fewer k-points, on the structure relaxed from parallel spins. The differences below zero are too small for those runs to tell, and the lowest had no final run. In the rougher runs, an opposed order at −0.1 meV per Cu has a gap in r²SCAN+U that is 0.06 eV wider than parallel spins'. The list leaves out further states, from 0.0 up.", "The electrons with a U may settle in several states, and this is the lowest that a search found in this cell."]}}